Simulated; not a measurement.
{"formula": "W3RuIr2", "space_group": "P4/mmm", "property": "optical response and colour of a metal", "method": {"name": "r²SCAN", "program": "dft", "known_error": "In our tests on 21 metals, its reflectance near 633 nm missed the measured one by 4 percentage points in the median, but by 19 to 28 in copper, TiN and AuAl₂, and in an earlier test by 38 in VN."}, "notes": ["The spectrum is that of independent particles, without local fields or spin–orbit coupling. The free electrons' damping isn't calculated, but taken as 0.1 eV. The transitions between bands are smeared by 0.1 eV, and their lifetimes, which would smooth peaks and dips, are left out.", "A reflectance is a flat surface's at normal incidence, and the colour is that of its mirror reflection in daylight. They and ε are means over polarisations. The film is free-standing and has that mean ε, and the sunlight is AM1.5G. The sphere is far smaller than the wavelength, and a value for a range is a mean over photon energy. The dip is the lowest clear local minimum from 390 to 750 nm, and its place is only rough.", "The lowest plasmon is taken as the first energy at which ε₁ rises through zero with an ε₂ under 2, or under 5 if that zero is sharp."], "values": {"unscreened_plasma_energy_of_free_electrons_eV": 7.07, "least_unscreened_plasma_energy_over_polarisations_eV": 5.08, "polarisation_of_plasmon_and_onset": "across c", "lowest_plasmon_eV": null, "interband_onset_eV": null, "reflectance_percent": {"450 nm": 62, "550 nm": 57, "633 nm": 56, "650 nm": 57}, "permittivity_at_633_nm": {"ε1": 3.4, "ε2": 27}, "dip_in_reflectance": {"wavelength_nm": 610, "reflectance_percent": 56}, "interband_ε2": {"0.5 eV": 60, "0.75 eV": 24, "1 eV": 20, "1.25 eV": 26, "1.5 eV": 33, "2 eV": 26, "3 eV": 23, "5 eV": 15}, "colour_CIELAB": {"L*": 80, "a*": -1, "b*": -3, "C*": 4}, "sunlight_absorbed_by_an_opaque_piece_percent": 36, "daylight_through_a_10_nm_film_percent": 14, "width_of_hyperbolic_range_eV": 0.0, "absorption_of_a_small_sphere_in_water_um2_per_um3": {"400 to 700 nm": 8.8, "700 to 1350 nm": 4.4}, "mean_interband_ε2_from_800_to_2500_nm": 28}, "structure": {"cell": {"a": 2.766, "c": 11.639}, "sites": [["W", "1a", 0, 0, 0], ["W", "2g", 0, 0, 0.336], ["Ru", "1d", 0.5, 0.5, 0.5], ["Ir", "2h", 0.5, 0.5, 0.166]], "relaxed_in": "r²SCAN", "starting_structure": "a calculated one from the Alexandria database"}, "ground_state": {"method": "r²SCAN", "program": "dft", "energy_above_hull_meV_per_atom": 70, "magnetic_order": "none"}, "notes_on_the_results": {"notes": ["The free electrons' plasma energy is 7.07 eV (7.9 across c and 5.1 along c). The plasmon is given for light polarised across c, where the crystal conducts best. That polarisation's ε₁ first rises through zero at 1.30 eV, but with an ε₂ of 32 that is too damped to count as a plasmon. That polarisation has no plasmon up to 24 eV.", "Up to 8 eV, the mean ε₂ of the transitions between bands has local peaks of 34 at 1.6 eV and 34 at 2.5 eV. For light polarised across c, the ε₂ of the transitions between bands is already over 1 at 0.3 eV, the lowest energy that is looked at, so no onset is given.", "At 633 nm, depending on the polarisation, it reflects 59% across c and 51% along c, a contrast of 8 points.", "The absorption of a small sphere of it in water has no strong, clear peak between 0.5 and 5 eV, but rises to 36 μm² per μm³ by 5 eV. The sphere's plasmon needs ε₁ near −3.5 and a small ε₂.", "From 3.53 eV to 4.13 eV, ε₁ is negative for one polarisation and positive for another, and that is the widest of several such stretches. But to count as hyperbolic it has to be larger in size than ε₂ in both, and no such range is 0.05 eV wide. Within that stretch it comes nearest at 3.67 eV, where ε is −2.3 + 25i across c and 2.0 + 22i along c."]}, "run_times": {"this_property": ["r²SCAN single point with independent-particle optics (6 atoms, 676 k-points, 338-point k-mesh for the optics, 106 bands, k·p interpolation between the k-points): 99 s on 4 vCPUs (Intel Xeon)."]}}